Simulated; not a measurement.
{"title": "Solution and diffusion of H in amorphous Ta₇₅Si₂₅", "host": "amorphous Ta₇₅Si₂₅", "guest": "H", "method": "Plane-wave PAW DFT in VASP 6.6.1, as means over periodic cells of 100 to 120 atoms that learned potentials quenched. The learned potential PET-MAD-S 1.6 mapped the guest's sites and hops. r²SCAN chose among them, and relaxed the lowest site and the highest saddle. PBEsol and RPBE are single points on those structures, scaled to their own volumes of the host, and may themselves prefer others. The searches, relaxations and vibrations used 400 eV, the k-point (¼, ¼, ¼), Gaussian smearing of 0.15 eV and, for most elements, cheaper PAW files. The final single points used 500 eV, a shifted 2×2×2 mesh and smearing of 0.1 eV, extrapolated to none, with the files H_GW, Si, Ta_pv. Atoms were moved without spin. r²SCAN's final run was repeated from starting moments for the glass alone, and for another structure if that or a rough test of its own gained over 0.01 eV. The lower counts, and the other methods have no spin. r²SCAN favours moments, so a few μB in a cell needn't mean that the real glass is magnetic. The potential's own forces on the glass alone were subtracted from it, and we added weak springs against the glass's rearrangements, which it puts too low. Sites and tops were ranked by DFT's single points, less the potential's estimate of their further relaxation, and it also chose the steps of DFT's relaxations. The highest saddle was converged on DFT's forces, has a negative curvature along its mode, and was relaxed to both sides. The energies of the other sites and tops are r²SCAN's single points at structures that the potential relaxed, and so are too high, and can lie over the converged saddle. The chain's neighbours and jumps are all the potential's, and its sample of places is spread evenly over the potential's ranking.", "lab_check": "Its check against measurements missed. With zero-point terms, the main method's activation energies for H's hops in Pd–Si, Pd–Cu–Si and Fe–Ni–B were off by +32, +43 and −3%, or 26% on average, for a mark of 25% that was set beforehand. Four of those six measurements are of local hops, and against the two of long-range diffusion ours are about 50 and 80% too high. Near room temperature D was too low in all four glasses, by about 4 times (Fe–Ni–B), 30 (Pd–Si), several hundred or more (Ni–P) and 10⁵ (Ni–Zr, whose samples had less Zr and a few per cent of H). As effective barriers those are 34% too high on average, for the same mark, and their differences between the glasses were worse than a guess of none. In Pd–Si, r²SCAN's solution energy matched one that we derived from an isotherm, which is unsure by about 30%, while PBEsol's was 140% deeper and RPBE's about zero. The measured Fe–Ni glasses mostly had P or Mo too. A sample's H may fill its deepest sites, and against heavily loaded Ni–Zr and Ti–Ni our activation energies are about 70% higher.", "known_errors": "Six cells with H, O or F were repeated in r²SCAN in four ways: on a 3×3×3 mesh, at 600 eV with more exact PAW files, relaxed on the final settings, and in a second program (our DFT code). The activation energy of diffusion moved by at most 0.08 eV or 6%, and the solution energy by at most 0.03 eV or 14% for H, and 0.11 eV or 3% for O and F. The search can err by more. A harder map, from another seed, changed neither energy in three cells with H. In six with O or F it left the solution energy alone, and changed the activation energy by −7 to +3%, or once by −13% through a fall of the glass's own. In three with Cl it moved the solution energy by −0.9 to +0.2 eV (up to 70%), and the activation energy by −8 to +39%. Relaxing four more sites in DFT gave a lower total energy in 2 of 12 cells with O or F, by 8 and 24% of the activation energy, perhaps through falls of the glass's own. No other guest had these tests. They came before a further search, with the guest in each host atom's place, which a cell names if it had it. Between the cells of one glass, the activation energy of diffusion has a standard deviation of about 15%. The solution energy's is 0.06 eV for H in alloys and 0.2 eV in nitrides and carbides (of a typical 0.4 eV), 0.2 to 0.3 eV for N, O and F (about 10%), 0.3 to 0.4 eV for B, C and Cl (35 to 50%), and 0.2, 0.45 and 0.7 eV for He, S and Ar (about 20%). Br's is 0.7 eV, as large as its typical value. A smaller difference between two hosts may be chance.", "the_host": {"cells": "3 periodic cells with no surface, chosen from four or five for a low energy and no strong Bragg peak, though so small a cell can be partly ordered or demixed. Learned potentials quenched them from the melt (NEP89, under 1 GPa, at about 4 and 60 K/ps). The learned PET-MAD-S 1.6 annealed each briefly and kept whichever of 770 or more local disturbances, swaps of unlike atoms among them, lowered it, and r²SCAN relaxed it to about zero stress, in our DFT code, which also gave its density and modulus. Such a glass can still settle further, and a deposited film can be more porous, less pure or crystalline.", "atoms_in_a_cell": {"Si": 25, "Ta": 75}, "density_g_cm3": 13.92, "rough_bulk_modulus_GPa": 210.0}, "definitions": "The guest is one added, neutral atom in a cell of fixed size. No atom is taken out, so a slow reaction with the film could end lower. Its solution energy is that of the lowest site found, over the glass and one atom's share of H₂ gas, in the same method. The activation energy of permeation is that of the highest saddle on the lowest chain of hops found that repeats without end, in whichever direction is easiest, from the same zero, and can be negative. That of diffusion is the difference of the two. Both are for a dilute guest that has found the lowest site, with no pores, surfaces or other guests, and none of the three includes vibrations. A chain restores the glass once in each period, so any easier way that leaves it changed, as by trading places with its atoms, is missed. Sites at which the potential shows that the glass has had a fall of its own aren't used. Where DFT still finds that the glass's moves at the site or the saddle lower it without the guest, that energy counts from the lower glass. The guest's own damage can hide such a fall, and none is taken out of the total energies of the chain and the other places. Vibrations are the guest's own, harmonic, with the host held, and at the saddle the two highest count. All three can be real there, since the unstable mode also moves the host. A zero-point term is to be added to its energy. D can be off by several orders of magnitude, and by most when cold. It's the chain's mean squared jump times the quantum harmonic rate from the lowest site over the highest saddle, with no tunnelling, no other sites filled and no other saddles. Its mean over the cells is geometric. A partial volume comes from the rise in pressure and the host's rough bulk modulus, and so does the estimated change at a relaxed volume, which isn't included in any value. Neighbours are at most 15% farther than the nearest atom, or 28% once each distance is divided by the sum of the two covalent radii. atoms_near gives the x, y and z from the guest, in Å, of the atoms within 3.4 Å. Charges are Bader's.", "means_over_the_cells": {"solution_energy_eV": {"r²SCAN": -0.49, "PBEsol": -0.6, "RPBE": -0.29}, "activation_energy_of_permeation_eV": {"r²SCAN": 0.1, "PBEsol": -0.02, "RPBE": 0.26}, "activation_energy_of_diffusion_eV": {"r²SCAN": 0.59, "PBEsol": 0.59, "RPBE": 0.55}, "zero-point_terms_eV": {"r²SCAN": {"solution_energy": 0.07, "activation_energy_of_permeation": 0.07, "activation_energy_of_diffusion": 0.0}}, "log10_of_D_in_m²_per_s": {"25 °C": {"r²SCAN": -17.0, "PBEsol": -16.9, "RPBE": -16.3, "spread": 0.6}, "100 °C": {"r²SCAN": -14.9, "PBEsol": -14.8, "RPBE": -14.4, "spread": 0.5}, "400 °C": {"r²SCAN": -11.2, "PBEsol": -11.1, "RPBE": -10.9, "spread": 0.3}}, "log10_of_the_ideal_gas's_pressure_in_bar_that_half_fills_the_lowest_site": {"25 °C": {"r²SCAN": -8.7, "PBEsol": -12.7, "RPBE": -2.1, "spread": 10.6}, "100 °C": {"r²SCAN": -5.6, "PBEsol": -8.8, "RPBE": -0.3, "spread": 8.5}, "400 °C": {"r²SCAN": 0.1, "PBEsol": -1.7, "RPBE": 3.0, "spread": 4.7}}}, "methods_agree_on_the_sign_of": {"solution_energy": true, "activation_energy_of_permeation": false}, "methods'_spread_as_a_%_of_the_activation_energy_of_diffusion": 6, "by_cell": {"cell 1": {"search": "On the potential, 400 starts, 100 shakes of the lower sites and 547 rough paths gave sites at 221 places over 1 Å apart, and 65 saddles. No saddles were found to join 3 of the paths that were refined, which count by their highest points.", "solution_energy_eV": {"r²SCAN": -0.5, "PBEsol": -0.64, "RPBE": -0.3}, "activation_energy_of_permeation_eV": {"r²SCAN": 0.13, "PBEsol": 0.01, "RPBE": 0.29}, "activation_energy_of_diffusion_eV": {"r²SCAN": 0.63, "PBEsol": 0.65, "RPBE": 0.6}, "r²SCAN": {"lowest_site": {"neighbours_Å": "Ta 1.96, Ta 1.97, Ta 1.98, Ta 2.09", "charge_e": -0.67, "cell's_moment_μB": {"with_the_guest": 0.0, "glass_alone": 0.0}, "wavenumbers_per_cm": "970, 1207, 1271", "partial_volume_Å³": 1.6, "estimated_change_at_a_relaxed_volume_eV": -0.01, "host's_largest_move_Å": "Ta 0.06", "without_the_guest": "the glass relaxes back", "atoms_near": "Ta 1.55 1.02 -0.62; Ta -0.37 0.69 1.81; Ta -1.29 0.41 -1.45; Ta 0.35 -1.98 0.59; Si -1.10 -2.28 -1.65; Ta -2.73 -1.27 0.26; Ta 1.37 -1.99 -2.00; Si 0.93 0.64 -3.08"}, "highest_saddle": {"neighbours_Å": "Ta 1.84, Ta 1.86, Ta 1.86", "charge_e": -0.67, "cell's_moment_μB": {"with_the_guest": 0.0, "glass_alone": 0.0}, "wavenumbers_per_cm": "834i, 1565, 1858", "partial_volume_Å³": 2.6, "estimated_change_at_a_relaxed_volume_eV": -0.01, "host's_largest_move_Å": "Ta 0.12", "without_the_guest": "the glass relaxes back", "atoms_near": "Ta -0.01 -1.66 -0.78; Ta -1.68 0.30 0.75; Ta 1.30 1.30 0.32; Ta 0.93 -0.89 2.02; Ta 0.02 1.29 -2.16; Ta 2.52 -0.62 -1.48; Ta -0.29 1.90 2.42; Si -2.60 -1.70 -0.56; Ta -0.72 3.22 -0.40"}, "total_energies_over_the_lowest_site's_on_the_searches'_settings_eV": {"an_even_sample_of_the_places": [["4 Ta", 0.21], ["4 Ta", 0.27], ["4 Ta", 0.27], ["4 Ta", 0.28], ["4 Ta", 0.41], ["4 Ta", 0.52], ["4 Ta", 0.61], ["3 Ta", 0.73], ["1 Si, 3 Ta", 1.11], ["2 Si, 2 Ta", 1.31]], "one_period_of_the_chain": [{"from": "4 Ta", "site_eV": 0.34, "jump_Å": 1.3, "through": "3 Ta", "converged_saddle_eV": 0.64}, {"from": "4 Ta", "site_eV": 0.44, "jump_Å": 1.3, "through": "3 Ta", "top_eV": 0.65}, {"from": "4 Ta", "site_eV": 0.29, "jump_Å": 1.0, "through": "5 Ta", "top_eV": 0.43}, {"from": "4 Ta", "site_eV": 0.3, "jump_Å": 1.0, "through": "4 Ta", "top_eV": 0.42}, {"from": "4 Ta", "site_eV": 0.26, "jump_Å": 1.1, "through": "3 Ta", "top_eV": 0.45}, {"from": "4 Ta", "site_eV": 0.22, "jump_Å": 1.1, "through": "5 Ta", "top_eV": 0.5}, {"from": "4 Ta", "site_eV": 0.39, "jump_Å": 1.0, "through": "4 Ta", "top_eV": 0.49}, {"from": "4 Ta", "site_eV": 0.33, "jump_Å": 1.2, "through": "3 Ta", "top_eV": 0.44}, {"from": "4 Ta", "site_eV": 0.2, "jump_Å": 1.7, "through": "3 Ta", "top_eV": 0.56}, {"from": "5 Ta", "site_eV": 0.26, "jump_Å": 1.5, "through": "4 Ta", "top_eV": 0.59}, {"from": "4 Ta", "site_eV": 0.29, "jump_Å": 1.3, "through": "3 Ta", "top_eV": 0.52}, {"from": "4 Ta", "site_eV": 0.26, "jump_Å": 1.1, "through": "4 Ta", "top_eV": 0.4}, {"from": "4 Ta", "site_eV": 0.18, "jump_Å": 1.0, "through": "4 Ta", "top_eV": 0.36}, {"from": "4 Ta", "site_eV": 0.29, "jump_Å": 1.3, "through": "3 Ta", "top_eV": 0.56}, {"from": "3 Ta", "site_eV": 0.47, "jump_Å": 1.4, "through": "3 Ta", "top_eV": 0.54}, {"from": "4 Ta", "site_eV": 0.29, "jump_Å": 0.7, "through": "5 Ta", "top_eV": 0.28}, {"from": "4 Ta", "site_eV": 0.21, "jump_Å": 1.7, "through": "3 Ta", "top_eV": 0.5}, {"from": "4 Ta", "site_eV": 0.28, "jump_Å": 1.9, "through": "4 Ta", "top_eV": 0.55}, {"from": "4 Ta", "site_eV": 0.21, "jump_Å": 1.6, "through": "3 Ta", "top_eV": 0.48}, {"from": "4 Ta", "site_eV": 0.01, "jump_Å": 1.4, "through": "3 Ta", "top_eV": 0.23}, {"from": "4 Ta", "site_eV": 0.16, "jump_Å": 1.1, "through": "3 Ta", "top_eV": 0.28}, {"from": "4 Ta", "site_eV": 0.12, "jump_Å": 1.2, "through": "3 Ta", "top_eV": 0.35}, {"from": "4 Ta", "site_eV": 0.22, "jump_Å": 1.3, "through": "3 Ta", "top_eV": 0.5}, {"from": "5 Ta", "site_eV": 0.31, "jump_Å": 0.6, "through": "5 Ta", "top_eV": 0.3}, {"from": "4 Ta", "site_eV": 0.27, "jump_Å": 1.2, "through": "3 Ta", "top_eV": 0.51}, {"from": "4 Ta", "site_eV": 0.36, "jump_Å": 1.1, "through": "3 Ta", "top_eV": 0.48}]}}}, "cell 2": {"search": "On the potential, 417 starts, 100 shakes of the lower sites and 621 rough paths gave sites at 205 places over 1 Å apart, and 123 saddles. No saddles were found to join 8 of the paths that were refined, which count by their highest points.", "solution_energy_eV": {"r²SCAN": -0.51, "PBEsol": -0.63, "RPBE": -0.3}, "activation_energy_of_permeation_eV": {"r²SCAN": 0.09, "PBEsol": -0.02, "RPBE": 0.25}, "activation_energy_of_diffusion_eV": {"r²SCAN": 0.6, "PBEsol": 0.61, "RPBE": 0.56}, "r²SCAN": {"lowest_site": {"neighbours_Å": "Ta 1.99, Ta 2.02, Ta 2.07, Ta 2.11", "charge_e": -0.63, "cell's_moment_μB": {"with_the_guest": 0.0, "glass_alone": 0.0}, "wavenumbers_per_cm": "939, 1032, 1129", "partial_volume_Å³": 1.7, "estimated_change_at_a_relaxed_volume_eV": -0.01, "host's_largest_move_Å": "Ta 0.07", "without_the_guest": "the glass relaxes back", "atoms_near": "Ta 1.08 0.88 -1.42; Ta 0.19 1.06 1.71; Ta -1.81 0.97 -0.29; Ta 1.14 -1.76 0.25; Ta -1.04 -0.89 -2.59; Ta -1.32 -1.25 2.31; Si -0.15 2.95 -0.43; Si 1.31 -1.00 2.77; Si -0.60 -2.97 -1.12; Ta -2.67 -1.86 -0.06; Ta 3.22 -0.01 1.00"}, "highest_saddle": {"neighbours_Å": "Ta 1.84, Ta 1.87, Ta 1.87", "charge_e": -0.65, "cell's_moment_μB": {"with_the_guest": 0.0, "glass_alone": 0.0}, "wavenumbers_per_cm": "733i, 1345, 1950", "partial_volume_Å³": 2.7, "estimated_change_at_a_relaxed_volume_eV": -0.01, "host's_largest_move_Å": "Ta 0.13", "without_the_guest": "the glass relaxes back", "atoms_near": "Ta 0.35 1.62 0.79; Ta -1.80 -0.24 -0.46; Ta 0.58 -1.64 -0.70; Ta 0.27 1.09 -2.30; Ta 0.39 -1.06 2.40; Ta 2.77 -0.16 0.39; Si -1.31 -2.32 1.00; Ta -1.82 2.71 -0.69; Si 2.46 -0.57 -2.26"}, "total_energies_over_the_lowest_site's_on_the_searches'_settings_eV": {"an_even_sample_of_the_places": [["4 Ta", 0.16], ["4 Ta", 0.22], ["4 Ta", 0.14], ["4 Ta", 0.25], ["4 Ta", 0.4], ["4 Ta", 0.53], ["4 Ta", 0.44], ["4 Ta", 0.6], ["1 Si, 3 Ta", 1.19], ["2 Si, 3 Ta", 1.39]], "one_period_of_the_chain": [{"from": "4 Ta", "site_eV": 0.3, "jump_Å": 1.4, "through": "3 Ta", "converged_saddle_eV": 0.57}, {"from": "4 Ta", "site_eV": 0.35, "jump_Å": 1.2, "through": "3 Ta", "top_eV": 0.57}, {"from": "4 Ta", "site_eV": 0.41, "jump_Å": 1.3, "through": "4 Ta", "top_eV": 0.57}, {"from": "4 Ta", "site_eV": 0.14, "jump_Å": 1.1, "through": "3 Ta", "top_eV": 0.37}, {"from": "4 Ta", "site_eV": 0.29, "jump_Å": 1.1, "through": "3 Ta", "top_eV": 0.35}, {"from": "4 Ta", "site_eV": 0.06, "jump_Å": 1.1, "through": "4 Ta", "top_eV": 0.24}, {"from": "4 Ta", "site_eV": 0.14, "jump_Å": 1.3, "through": "3 Ta", "top_eV": 0.32}, {"from": "4 Ta", "site_eV": 0.11, "jump_Å": 1.2, "through": "3 Ta", "top_eV": 0.33}, {"from": "4 Ta", "site_eV": 0.13, "jump_Å": 0.6, "through": "5 Ta", "top_eV": 0.15}, {"from": "4 Ta", "site_eV": 0.16, "jump_Å": 1.1, "through": "5 Ta", "top_eV": 0.27}, {"from": "4 Ta", "site_eV": 0.18, "jump_Å": 1.1, "through": "3 Ta", "top_eV": 0.3}, {"from": "4 Ta", "site_eV": 0.14, "jump_Å": 0.9, "through": "5 Ta", "top_eV": 0.23}, {"from": "4 Ta", "site_eV": 0.21, "jump_Å": 1.1, "through": "3 Ta", "top_eV": 0.37}, {"from": "4 Ta", "site_eV": 0.22, "jump_Å": 1.2, "through": "3 Ta", "top_eV": 0.41}, {"from": "5 Ta", "site_eV": 0.13, "jump_Å": 0.5, "through": "5 Ta", "top_eV": 0.11}, {"from": "4 Ta", "site_eV": 0.13, "jump_Å": 1.9, "through": "3 Ta", "top_eV": 0.55}, {"from": "4 Ta", "site_eV": 0.34, "jump_Å": 1.4, "through": "3 Ta", "top_eV": 0.5}, {"from": "3 Ta", "site_eV": 0.28, "jump_Å": 0.8, "through": "5 Ta", "top_eV": 0.22}, {"from": "4 Ta", "site_eV": 0.14, "jump_Å": 0.9, "through": "4 Ta", "top_eV": 0.17}, {"from": "4 Ta", "site_eV": 0.02, "jump_Å": 2.4, "through": "3 Ta", "rough_path's_top_eV": 0.38}, {"from": "4 Ta", "site_eV": 0.31, "jump_Å": 1.0, "through": "4 Ta", "top_eV": 0.37}]}}}, "cell 3": {"search": "On the potential, 407 starts, 100 shakes of the lower sites and 367 rough paths gave sites at 212 places over 1 Å apart, and 70 saddles. No saddles were found to join 3 of the paths that were refined, which count by their highest points.", "solution_energy_eV": {"r²SCAN": -0.45, "PBEsol": -0.55, "RPBE": -0.27}, "activation_energy_of_permeation_eV": {"r²SCAN": 0.08, "PBEsol": -0.05, "RPBE": 0.24}, "activation_energy_of_diffusion_eV": {"r²SCAN": 0.54, "PBEsol": 0.5, "RPBE": 0.51}, "r²SCAN": {"lowest_site": {"neighbours_Å": "Ta 1.96, Ta 1.96, Ta 2.03, Ta 2.04", "charge_e": -0.64, "cell's_moment_μB": {"with_the_guest": 0.0, "glass_alone": 0.0}, "wavenumbers_per_cm": "1024, 1193, 1318", "partial_volume_Å³": 2.6, "estimated_change_at_a_relaxed_volume_eV": -0.01, "host's_largest_move_Å": "Si 0.19", "without_the_guest": "the glass relaxes back", "atoms_near": "Ta -1.34 0.76 -1.20; Ta 0.92 1.47 0.92; Ta 1.29 0.11 -1.57; Ta -0.68 -1.53 1.16; Si 1.83 -1.85 0.92; Si -2.53 -1.48 -0.62; Ta -0.36 -2.11 -2.36; Ta 1.32 -0.24 3.08"}, "highest_saddle": {"neighbours_Å": "Ta 1.85, Ta 1.89, Ta 1.91", "charge_e": -0.64, "cell's_moment_μB": {"with_the_guest": 0.0, "glass_alone": 0.0}, "wavenumbers_per_cm": "850i, 1320, 1908", "partial_volume_Å³": 2.7, "estimated_change_at_a_relaxed_volume_eV": -0.01, "host's_largest_move_Å": "Ta 0.17", "without_the_guest": "the glass relaxes back", "atoms_near": "Ta 0.87 0.97 1.31; Ta -1.62 -0.71 -0.68; Ta 1.54 -0.44 -1.05; Ta -0.53 1.70 -1.67; Ta -0.50 -1.61 1.78; Si -1.04 2.66 0.83; Si -0.22 -0.60 -3.00; Ta 0.38 -2.79 -1.41; Ta -2.22 0.73 2.33"}, "total_energies_over_the_lowest_site's_on_the_searches'_settings_eV": {"an_even_sample_of_the_places": [["4 Ta", 0.21], ["3 Ta", 0.36], ["4 Ta", 0.35], ["4 Ta", 0.37], ["4 Ta", 0.37], ["3 Ta", 0.64], ["3 Ta", 0.53], ["4 Ta", 0.67], ["1 Si, 3 Ta", 1.11], ["1 Si, 3 Ta", 1.31]], "one_period_of_the_chain": [{"from": "4 Ta", "site_eV": 0.22, "jump_Å": 1.5, "through": "3 Ta", "converged_saddle_eV": 0.51}, {"from": "4 Ta", "site_eV": 0.22, "jump_Å": 1.5, "through": "3 Ta", "top_eV": 0.4}, {"from": "4 Ta", "site_eV": 0.17, "jump_Å": 1.3, "through": "3 Ta", "top_eV": 0.44}, {"from": "4 Ta", "site_eV": 0.2, "jump_Å": 1.1, "through": "3 Ta", "top_eV": 0.47}, {"from": "4 Ta", "site_eV": 0.31, "jump_Å": 0.9, "through": "5 Ta", "top_eV": 0.34}, {"from": "4 Ta", "site_eV": 0.27, "jump_Å": 0.9, "through": "5 Ta", "top_eV": 0.35}, {"from": "4 Ta", "site_eV": 0.31, "jump_Å": 1.5, "through": "3 Ta", "top_eV": 0.5}, {"from": "4 Ta", "site_eV": 0.08, "jump_Å": 1.5, "through": "3 Ta", "top_eV": 0.41}, {"from": "5 Ta", "site_eV": 0.21, "jump_Å": 0.8, "through": "6 Ta", "top_eV": 0.21}, {"from": "5 Ta", "site_eV": 0.1, "jump_Å": 1.6, "through": "3 Ta", "top_eV": 0.45}, {"from": "4 Ta", "site_eV": 0.3, "jump_Å": 0.9, "through": "5 Ta", "top_eV": 0.33}, {"from": "4 Ta", "site_eV": 0.29, "jump_Å": 1.1, "through": "3 Ta", "top_eV": 0.44}, {"from": "4 Ta", "site_eV": 0.31, "jump_Å": 1.6, "through": "3 Ta", "top_eV": 0.47}, {"from": "4 Ta", "site_eV": 0.09, "jump_Å": 1.4, "through": "3 Ta", "top_eV": 0.38}]}}}}, "run_times": ["r²SCAN relaxation of the glass alone, in VASP, 3 runs (100 atoms): 234 to 419 s each on 16 vCPUs (Intel Xeon).", "a map of the guest's sites and hops on the learned potential PET-MAD-S 1.6, 3 runs (101 atoms): 2,662 to 5,144 s each on 32 vCPUs (AMD EPYC).", "r²SCAN single points, relaxations and vibrations at the guest's sites, in VASP, 6 runs (101 atoms): 256 to 1,624 s each on 32 vCPUs (AMD EPYC).", "final r²SCAN single point without spin, in VASP, 11 runs (100 to 101 atoms): 775 to 2,886 s each on 32 vCPUs (AMD EPYC, Intel Xeon).", "final r²SCAN single point with spin, in VASP, 3 runs (100 atoms): 2,606 to 2,948 s each on 32 vCPUs (AMD EPYC, Intel Xeon).", "r²SCAN single points with and without spin, in VASP, 8 runs (100 to 101 atoms): 317 to 897 s each on 16 vCPUs (AMD EPYC, Intel Xeon).", "final PBEsol single point without spin, in VASP, 11 runs (100 to 101 atoms): 314 to 494 s each on 32 vCPUs (AMD EPYC, Intel Xeon).", "final RPBE single point without spin, in VASP, 11 runs (100 to 101 atoms): 283 to 506 s each on 32 vCPUs (AMD EPYC, Intel Xeon).", "r²SCAN relaxation of the glass with its guest taken out, in VASP, 9 runs (100 atoms): 269 to 649 s each on 16 vCPUs (AMD EPYC, Intel Xeon).", "r²SCAN single points, saddles and vibrations along the guest's chains of hops, in VASP, 3 runs (101 atoms): 2,061 to 3,727 s each on 32 vCPUs (AMD EPYC, Intel Xeon).", "r²SCAN single points of the guest's gas or crystal, in VASP (2 atoms): 302 s on 16 vCPUs (AMD EPYC).", "PBEsol single points of the guest's gas or crystal, in VASP (2 atoms): 202 s on 16 vCPUs (AMD EPYC).", "RPBE single points of the guest's gas or crystal, in VASP (2 atoms): 217 s on 16 vCPUs (AMD EPYC)."]}